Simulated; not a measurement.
{"film": "Mo", "face": "Mo(110)", "precursor": "MoBr4", "co_reactants": ["O2", "CH3OH"], "about": "A calculated cycle of thermal atomic layer deposition (ALD), in growth on one face of the film itself, so it says nothing of nucleation on another material. Its values are calculated, and use a measurement only where they say so. The precursor and the process may never have been tried, and volatility wasn't calculated. * marks an adsorbed species, (g) a gas and (s) a solid. Formulas show which atoms are joined, and no multiple bonds.", "caveat": "In rev-vdW-DF2's tests of this slab with Cl, CO and an adatom, a finer k-mesh than the energies' moved an energy of adsorption by up to 0.03 eV (1.5%), a wider cell (where the site was the same) by 0.02 eV (0.8%), and more held layers by 0.02 eV (0.9%), where the percentages are of those energies' mean size.", "series": ["Thermal ALD on Mo(110) with O2 and then CH3OH, in which the metal's precursor changes", "Thermal ALD on Mo(110) from MoBr4, in which the co-reactant changes", "Thermal ALD from MoBr4 and O2 and then CH3OH, in which the film or its face changes"], "conditions": "MoBr4 at 10 Pa for 2 s, then O2 at 100 Pa for 10 s, then CH3OH at 100 Pa for 10 s, each followed by 5 s in vacuum.", "method": {"slab": "The slab was cut from the crystal at rev-vdW-DF2's lattice (a = 3.149 Å), and is 6.7 Å thick, with its lowest 50% of atoms held.", "dft": "Plane-wave PAW DFT in our DFT code. Each adsorbed fragment and each step was calculated alone on a slab about 11 to 14 Å wide. Learned potentials proposed poses and paths, and rev-vdW-DF2 gave the structures and the adsorbates' harmonic vibrations. r²SCAN+rVV10, optB88-vdW and RPBE are single points on those. optB88-vdW is close kin to rev-vdW-DF2, so their agreement shows little. RPBE has no dispersion, and can leave a molecule unbound on those structures, which acts as a false barrier to its landing, so its kinetics means little for bulky precursors.", "network": "The steps were listed by rule: the loss of each ligand, the scissions of small fragments, chosen transfers of H and of ligands, and the ways to volatile products. A step outside that list may be faster. A metal complex or silane that any of our cycles doses is taken only in the pose in which it lands, even where a step makes it on the face. Some have a form that is lower by 0.2 to about 2 eV, so such a step can be far too slow. No step here joins C* to C2*, which can matter. ", "rates": "Harmonic transition-state theory, on the adsorbates' own modes less a saddle's lowest, with those under 50 cm⁻¹ raised to that, and ideal gases with their full entropy. There's no tunnelling, and equivalent paths count once. Diffusion and a molecule's landing in its adsorbed state are assumed to have no barrier. An atom joins or leaves a solid, with no barrier, as a bare adatom. On a flat face a lone one usually lies well above the solid, so the last ligand may leave more easily at a real step or island. A metal atom can also do so with one of the face's O, as at a kink, and in a further run with one halogen. Either can give etching, which may or may not be real. Where DFT's layers of a compound film's own elements, or of Al or Zn, gather into islands, atoms also pass straight between those and the solids, which can speed etching as well as growth, though a step's values are a lone adatom's. Other atoms first have to leave theirs.", "simulation": "Our own mean-field rate equations, with 15 sites a nm² and nothing fitted to measurements, ran from the clean face for up to 100 cycles. Residues can go on building up for thousands, so even a growth that isn't marked as still changing may later fall, or stop. By-products never return, one with a metal, Si or B but no C or H leaves no faster than its vapour pressure in that functional allows (where it isn't also a reactant, and the calculated solids and 100 Pa of O2 can make it up; RPBE's is often many powers of ten above the others', and can give false etching), and the face keeps its structure. In a cycle, residues stay on top and block the face, and a solid that their chemical potentials favour is only noted. The precursor was also run by itself, on the steps that all its cycles on this face share, and once more with its metal's carbides, nitrides, oxides and phosphides free to grow and one atomic layer of the film within reach. Any carbon of its own can also become graphite, with no barrier, in a third such run, and in no other. In those three its own O, and its N except on a nitride, are crowded as its other fragments are. No other solid has a surface of its own, so the model can miss the growth of an oxide that ends a real window. The cycles ended sooner only where they repeated exactly, or were very slow to integrate. Any others are marked as still changing if their deposit varied by over 5% plus 0.005 atoms a nm² in the last 30, unless they swing. A swing's mean can depend on the time steps. Bare foreign adatoms that are under 1e-20 a site name no solid, unless the face also holds islands of them, or bare carbon chains.", "crowding": "A fragment's binding weakens as in DFT's layers of it, or of one with the same two or more atoms other than H, and steeply beyond the densest, which a small cell can make too sharp for a large ligand. Any other, and NH3, is raised by the layer's spreading pressure times its van der Waals footprint, and if it's volatile by at most its binding. Any attraction in DFT's layers is left out, unless single atoms gather into islands. A gas with a calculated vapour pressure counts as volatile above 1e-4 Pa, a sharp switch that can itself start or stop the growth. Only this cycle's own layers lend their curves, so another cycle on this face may crowd the same fragment differently. A molecule that may lie on top of the layer takes almost no room, so one that evaporates slowly can pile up past a layer. A metal complex's saddle is raised as its reactants are, and any other by the mean of its two sides. There are no hydrogen bonds between unlike species, so NH3 and H2O are hindered too much. In 5678 of our rev-vdW-DF2 calculations of a fragment or a saddle in a layer of another, made after this rule was chosen, the mean rise was 0.52 eV, and 0.80 eV by this rule, whose mean error was 0.50 eV (77% of the rises' mean size). 40% of those layers were of O, CO, Cl or F, and 75% on pure metals. A full layer can jam, since a step's products need their whole size in it, which can give a false lack of growth. Growth can be very sensitive to those sizes: making one residue 7% smaller cut one cycle's a hundredfold, and giving fragments that differ only in H their own sizes, in place of one, moved some onsets by over 200 K, in several functionals alike. The model also assumes that H crowds only H, that bare metal atoms crowd only each other, that a co-reactant's own O, N, halogen, Si, B, Al or Zn species crowd only each other (but for O beside a halide or oxide precursor), and that all the rest crowd each other. In DFT's layers those groups do crowd each other. The assumption stands in for a real layer's defects and for reactions on top of it, so the groups' amounts can add up to more than a real face holds. One further run has a single group."}, "checks_against_measurements": ["This model missed our pass mark against published processes (70% of each outcome right, and temperatures within 50 K, better than guessing their median and 75% in order). So did an earlier version, whose cases guided its changes. It ran at its own doses, on flat faces, and is fitted to no case, but wasn't built blind to any. Growth counted, self-limited or not, at any temperature that the paper tried, unless one foreign solid stayed favoured. The figures are rev-vdW-DF2's. Its new cases are too few for a pass. Of 6 processes that grew the metal, it grew it in 3, but all of those are just old cases with one more dose. In 6 that grew an oxide or a nitride, it grew no metal, but nothing else either. For 7 precursors, its temperatures of decomposition were a mean 219 K from the published ones (42% of the absolute temperature; +162 K with its sign), or 120 K (23%; +40 K) if their carbon can become graphite, against 85 K for guessing their median. Many of the published ones are only upper bounds, and one is disputed. On the old cases, which are no test of the changes, it grew the metal in 19 of the 24 that did (RPBE in 4, and rev-vdW-DF2 in 2 if every adsorbate crowds every other), and wrongly in 3 of the 11 that didn't. It was off by 78 K (16%; +58 K) in 18 lowest reported temperatures of growth, against 47 K for guessing, and by 267 K (50%; +255 K) in 8 of decomposition, or 126 K (24%; +37 K) with graphite, against 86 K. Temperatures outside 50 to 650 °C count as those ends, and without graphite 9 of the 15 precursors didn't decompose below 650 °C. Most of the processes that grew the metal burn the ligands of Ru, Rh or Ir, and none confirms the model's growth from a chloride, or of a silicide or an aluminide.", "Against the tabulated enthalpies of 26 whole reactions of 12 precursors (halides, carbonyls and RuO₄), for each molecule of precursor, the mean absolute error was 1.57 eV (47% of the mean size) in rev-vdW-DF2, 1.59 (47%) in r²SCAN+rVV10, 1.94 (57%) in optB88-vdW and 1.76 (52%) in RPBE. Every one was too far uphill in every method, so the methods' spread doesn't show this error. VASP repeated three of them in all but RPBE, and was a further 0.05 to 0.36 eV uphill (2% to 13% of the error). In rev-vdW-DF2, 93 differences between them of over 0.3 eV (5.1 on average) were 15% off, and 95% had the right sign. So rev-vdW-DF2 missed our pass mark (0.5 eV and 15%). For 3 that burn two precursors' ligands, the mean absolute error was 5.53 eV (8.9% of the mean size) in rev-vdW-DF2, 4.46 (7.1%) in r²SCAN+rVV10, 5.67 (9.1%) in optB88-vdW and 4.88 (7.8%) in RPBE. So rev-vdW-DF2 missed our pass mark (the same).", "Against 15 barriers of small molecules on Ru, Rh, Ir and NiAl, derived from measurements (three are those of functionals that match molecular beams, one of them RPBE), the mean absolute error was 0.41 eV (46% of the mean size) in rev-vdW-DF2, 0.50 (55%) in r²SCAN+rVV10, 0.35 (39%) in optB88-vdW and 0.16 (18%) in RPBE. On average rev-vdW-DF2 put the 7 from the gas 0.56 eV (77%) too low, the 5 splittings on the surface 0.29 eV (31%) too low and the 3 recombinations 0.28 eV (22%) too high. In rev-vdW-DF2, 29 differences between them of over 0.2 eV (0.87 on average) were 58% off, and 86% had the right sign. So rev-vdW-DF2 missed our pass mark (0.2 eV and 25%, with differences under 50% off and 85% right in sign). RPBE met it. Trends between faces are barely tested. No measured case had a halogen, a precursor or a large ligand, or was on Mo or a silicide.", "Against 9 binding energies of H, O and small molecules on Ru, Rh and Ir, derived from measurements, the mean absolute error was 0.33 eV (29% of the mean size) in rev-vdW-DF2, 0.49 (43%) in r²SCAN+rVV10, 0.33 (29%) in optB88-vdW and 0.29 (25%) in RPBE. In rev-vdW-DF2, all of them were too strong. RPBE's error is mostly that of NH₃ and two alkanes, which it binds too weakly or not at all. In rev-vdW-DF2, 7 differences between them of over 0.2 eV (0.61 on average) were 25% off, and 100% had the right sign. So rev-vdW-DF2 missed our pass mark (0.2 eV and 25%, with differences under 50% off and 85% right in sign). Trends between faces are barely tested. No measured case had a halogen, a precursor or a large ligand, or was on Mo or a compound."], "this_network": {"fragments": 54, "steps": {"with a saddle": 92, "with no saddle on their lowest proposed path": 3, "with an estimated top": 7, "dropped, since a fragment of theirs falls apart by itself": 2}, "layers": 11}, "how_steps_are_given": "Each functional's list is the reaction energy and the barrier (electronic, in eV), and log10 of the rate constant per second at 200, 300 and 400 °C. All are for the bare face, and count from reactants that lie apart, so crowding changes them. A rate is the constant times each reactant's coverage, and a landing's is for one site at its dose's pressure. The bonds and the prefactor are rev-vdW-DF2's, and the prefactor goes with the electronic barrier at 300 °C. The lists of fastest steps rank only scissions, chosen transfers and desorption, and not additions or most other reverse steps, which may be faster.", "cycle": {"simulation": "rev-vdW-DF2's at 400 °C", "outcome": "no growth of Mo, with solid MoO2 favoured", "route": "A closed route for one unit of film, which doesn't run at any useful rate. It's pieced together from the commonest steps in any of that simulation's cycles, with a preference for taking up a co-reactant and for ordinary by-products. On balance this route takes up no O2.", "net": {"reaction": "MoBr4(g) + 2 CH3OH(g) → Mo(s) + 2 HCHO(g) + 4 HBr(g)", "electronic energy, and free energy at 200, 300 and 400 °C with each gas at 1 bar, in eV": {"rev-vdW-DF2": [3.15, 0.78, 0.41, 0.04], "r²SCAN+rVV10": [3.89, 1.52, 1.15, 0.78], "optB88-vdW": [3.39, 1.03, 0.66, 0.29], "RPBE": [3.21, 0.84, 0.47, 0.1]}, "agreement": "The functionals agree on the sign at 300 °C, where they differ by up to 0.74 eV, or 110% of its mean size.", "by_other_methods": {"about": "Enthalpy at 298 K, partly from measurement. The gases and the solid's free atoms are in each method, in Gaussians, with rev-vdW-DF2's vibrations. The atoms condense by their elements' measured enthalpies of sublimation (CRC Handbook, 2000), and a compound forms from its elements in rev-vdW-DF2. It has no spin–orbit coupling, whose lowering of a heavy atom would put deposition further downhill. No rate or simulation uses it. Against the tabulated enthalpies of 12 reductions of gaseous halides and oxides by H₂, the mean absolute error was 0.46 eV (20% of the mean size) in ωB97M-V, 0.55 (23%) in ωB97M(2) and 0.35 (15%) in CCSD(T). So ωB97M-V missed our pass mark (0.5 eV and 15%). On the 26 reactions by which the slabs' methods were checked, the mean absolute error was 0.72 eV (21% of the mean size) in ωB97M-V, 0.85 (25%) in ωB97M(2) and 0.32 (9.4%) in CCSD(T). On the 3 that burn ligands, the mean absolute error was 1.68 eV (2.7% of the mean size) in ωB97M-V, 1.68 (2.7%) in ωB97M(2) and 0.32 (2.1%) in CCSD(T) (on the 1 that gave a value). No scored case had Rh or Ir.", "enthalpy_at_25_°C_eV": {"CCSD(T)": 1.76, "ωB97M-V": 1.69, "ωB97M(2)": 2.11}}}, "doses": [{"dose": "MoBr4", "sum": "MoBr4(g) + 4 H* → Mo(s) + 4 HBr(g)", "steps": [{"step": "MoBr4(g) → MoBr4*", "rev-vdW-DF2": [-6.38, 0.0, 3.6, 3.6, 3.5], "r²SCAN+rVV10": [-6.63, 0.0, 3.6, 3.6, 3.5], "optB88-vdW": [-6.23, 0.0, 3.6, 3.6, 3.5], "RPBE": [-4.08, 0.0, 3.6, 3.6, 3.5]}, {"step": "MoBr4* → MoBr2* + 2 Br*, with no saddle by assumption", "note": "Many starts of MoBr4* fell apart as they relaxed on the learned potential PET-MAD, so the simulation lets it split and rejoin with no saddle, beside any path that has one. DFT didn't test that.", "reaction_energy_eV": {"rev-vdW-DF2": -0.76, "r²SCAN+rVV10": -0.69, "optB88-vdW": -0.8, "RPBE": -1.07}}, {"step": "MoBr2* → MoBr* + Br*", "rev-vdW-DF2": [-0.09, 0.23, 10.0, 10.5, 10.8], "r²SCAN+rVV10": [-0.15, 0.16, 10.8, 11.1, 11.3], "optB88-vdW": [-0.06, 0.29, 9.4, 9.9, 10.3], "RPBE": [-0.02, 0.43, 7.9, 8.7, 9.3], "bonds_at_the_saddle": "Mo–Br 3.33 Å", "log10_prefactor": 12.5}, {"step": "MoBr* → Mo* + Br*", "note": "Its lowest proposed path had no saddle. Any further barrier is the height of a pose on that path over the lowest one.", "rev-vdW-DF2": [-0.31, 0.0, 13.0, 13.1, 13.1], "r²SCAN+rVV10": [-0.32, 0.0, 13.0, 13.1, 13.1], "optB88-vdW": [-0.29, 0.0, 13.0, 13.1, 13.1], "RPBE": [-0.22, 0.0, 12.9, 12.8, 12.7], "log10_prefactor": 13.1}, {"step": "Mo* → Mo(s)", "reaction_energy_eV": {"rev-vdW-DF2": -1.12, "r²SCAN+rVV10": -1.18, "optB88-vdW": -1.03, "RPBE": -0.99}}, {"step": "HBr* → HBr(g)", "times": "4", "rev-vdW-DF2": [0.52, 0.52, 9.7, 10.5, 11.1], "r²SCAN+rVV10": [0.58, 0.58, 9.0, 9.9, 10.6], "optB88-vdW": [0.5, 0.5, 9.8, 10.6, 11.2], "RPBE": [-0.05, 0.0, 13.0, 13.1, 13.1], "log10_prefactor": 15.1}, {"step": "Br* + OH* → HBr* + O*", "times": "4", "rev-vdW-DF2": [1.44, 1.46, -1.4, 1.1, 2.9], "r²SCAN+rVV10": [1.61, 1.62, -3.0, -0.3, 1.7], "optB88-vdW": [1.44, 1.47, -1.5, 1.0, 2.8], "RPBE": [1.38, 1.45, -1.2, 1.2, 3.0], "bonds_at_the_saddle": "Br–H 1.51 Å, H–O 1.94 Å", "log10_prefactor": 14.0}, {"step": "H* + O* → OH*", "times": "4", "rev-vdW-DF2": [1.12, 1.76, -4.9, -1.6, 0.7], "r²SCAN+rVV10": [1.17, 1.86, -5.9, -2.5, 0.0], "optB88-vdW": [1.12, 1.82, -5.4, -2.1, 0.3], "RPBE": [1.11, 1.74, -4.6, -1.4, 0.8], "bonds_at_the_saddle": "O–H 1.16 Å", "log10_prefactor": 13.9}]}, {"dose": "CH3OH", "sum": "2 CH3OH(g) → 2 HCHO(g) + 4 H*", "steps": [{"step": "CH3OH(g) → CH3OH*", "times": "2", "rev-vdW-DF2": [-0.84, 0.0, 5.2, 5.1, 5.1], "r²SCAN+rVV10": [-0.96, 0.0, 5.2, 5.1, 5.1], "optB88-vdW": [-0.87, 0.0, 5.2, 5.1, 5.1], "RPBE": [-0.27, 0.0, 4.4, 4.1, 4.0]}, {"step": "CH3OH* → CH3O* + H*", "times": "2", "rev-vdW-DF2": [-1.57, 0.25, 11.6, 11.7, 11.9], "r²SCAN+rVV10": [-1.69, 0.25, 11.5, 11.7, 11.8], "optB88-vdW": [-1.58, 0.28, 11.2, 11.4, 11.6], "RPBE": [-1.29, 0.41, 9.8, 10.3, 10.6], "bonds_at_the_saddle": "O–H 1.18 Å", "log10_prefactor": 13.9}, {"step": "CH3O* → HCHO* + H*", "times": "2", "rev-vdW-DF2": [-0.23, 0.88, 5.1, 6.4, 7.4], "r²SCAN+rVV10": [-0.32, 0.88, 5.0, 6.3, 7.3], "optB88-vdW": [-0.11, 0.96, 4.1, 5.7, 6.7], "RPBE": [-0.08, 0.97, 4.0, 5.6, 6.6], "bonds_at_the_saddle": "C–H 1.55 Å", "log10_prefactor": 14.1}, {"step": "HCHO* → HCHO(g)", "times": "2", "rev-vdW-DF2": [2.39, 2.39, -7.8, -3.4, -0.4], "r²SCAN+rVV10": [2.68, 2.68, -10.8, -5.9, -2.5], "optB88-vdW": [2.33, 2.33, -7.1, -2.9, 0.0], "RPBE": [1.57, 1.57, 1.0, 3.8, 5.8], "log10_prefactor": 17.6}]}]}, "competing_reactions": {"fastest_steps_of_each_reactant_and_ligand": {"MoBr4*": [{"step": "MoBr4* → MoBr2* + 2 Br*, with no saddle by assumption", "values": "as above"}, {"step": "MoBr4* → MoBr* + 3 Br*", "note": "Its top isn't a converged saddle, but is held where a learned potential's was. In DFT further bonds parted beyond its top. No minimum was found for MoBr3*, whose pieces stand for it.", "rev-vdW-DF2": [-0.85, 0.0, 12.1, 12.1, 12.1], "r²SCAN+rVV10": [-0.84, 0.0, 12.2, 12.1, 12.1], "optB88-vdW": [-0.86, 0.0, 12.1, 12.1, 12.1], "RPBE": [-1.09, 0.0, 12.1, 12.1, 12.1], "log10_prefactor": 12.1}, {"step": "MoBr4* → MoBr4(g)", "rev-vdW-DF2": [6.38, 6.38, -49.0, -37.4, -29.2], "r²SCAN+rVV10": [6.63, 6.63, -51.6, -39.5, -31.0], "optB88-vdW": [6.23, 6.23, -47.4, -36.1, -28.1], "RPBE": [4.08, 4.08, -24.5, -17.1, -12.0], "log10_prefactor": 18.7}], "O2*": [{"step": "O2* → 2 O*", "rev-vdW-DF2": [-6.85, 0.08, 11.6, 11.7, 11.8], "r²SCAN+rVV10": [-7.38, 0.05, 11.9, 12.0, 12.1], "optB88-vdW": [-6.89, 0.08, 11.6, 11.8, 11.9], "RPBE": [-6.29, 0.14, 11.0, 11.2, 11.4], "bonds_at_the_saddle": "O–O 1.30 Å", "log10_prefactor": 12.4}, {"step": "O2* → O2(g)", "rev-vdW-DF2": [1.65, 1.65, -1.2, 1.7, 3.7], "r²SCAN+rVV10": [1.42, 1.42, 1.2, 3.7, 5.4], "optB88-vdW": [1.7, 1.7, -1.8, 1.2, 3.3], "RPBE": [1.24, 1.24, 3.1, 5.3, 6.8], "log10_prefactor": 16.2}], "CH3OH*": [{"step": "CH3OH* → CH3O* + H*", "values": "as above"}, {"step": "CH3OH* → CH3OH(g)", "rev-vdW-DF2": [0.84, 0.84, 7.7, 9.1, 10.0], "r²SCAN+rVV10": [0.96, 0.96, 6.4, 8.0, 9.1], "optB88-vdW": [0.87, 0.87, 7.4, 8.8, 9.8], "RPBE": [0.27, 0.27, 13.0, 13.1, 13.1], "log10_prefactor": 16.5}, {"step": "CH3OH* → CH2OH* + H*", "rev-vdW-DF2": [-0.56, 0.69, 6.2, 7.2, 7.9], "r²SCAN+rVV10": [-0.66, 0.72, 6.0, 7.0, 7.7], "optB88-vdW": [-0.47, 0.78, 5.3, 6.4, 7.3], "RPBE": [-0.26, 0.91, 3.9, 5.3, 6.3], "bonds_at_the_saddle": "C–H 1.48 Å", "log10_prefactor": 13.3}]}, "the_precursor_alone": {"about": "One dose and purge of the precursor on the clean face at 400 °C, in rev-vdW-DF2's simulation.", "gases_given_off_less_taken_up_per_nm2": {"MoBr4(g)": -1.8, "Br2(g)": 0.088}, "left_on_each_nm2": {"Br*": 7.2}, "one_of_its_routes": "MoBr4(g) → Mo(s) + 4 Br*", "steps": [{"step": "MoBr4(g) → MoBr4*", "values": "as above"}, {"step": "MoBr4* → MoBr2* + 2 Br*, with no saddle by assumption", "values": "as above"}, {"step": "MoBr2* → MoBr* + Br*", "values": "as above"}, {"step": "MoBr* → Mo* + Br*", "values": "as above"}, {"step": "Mo* → Mo(s)", "values": "as above"}]}, "by_thermodynamics": {"about": "Each reactant's most favourable overall reaction by itself or with the film, whatever its rate, among the calculated solids and this network's gases, by rev-vdW-DF2's free energy at 300 °C.", "MoBr4": {"reaction": "Mo(s) + MoBr4(g) → 2 MoBr2(s)", "electronic energy, and free energy at 200, 300 and 400 °C with each gas at 1 bar, in eV": {"rev-vdW-DF2": [-2.62, -1.41, -1.17, -0.94], "r²SCAN+rVV10": [-2.61, -1.39, -1.16, -0.92], "optB88-vdW": [-2.76, -1.55, -1.31, -1.08], "RPBE": [-1.09, 0.12, 0.36, 0.59]}, "agreement": "The functionals disagree on the sign at 300 °C, where they differ by up to 1.67 eV, or 167% of its mean size."}, "O2": {"reaction": "Mo(s) + O2(g) → MoO2(s)", "electronic energy, and free energy at 200, 300 and 400 °C with each gas at 1 bar, in eV": {"rev-vdW-DF2": [-6.27, -5.32, -5.13, -4.94], "r²SCAN+rVV10": [-6.48, -5.53, -5.34, -5.15], "optB88-vdW": [-6.56, -5.61, -5.42, -5.23], "RPBE": [-5.19, -4.23, -4.04, -3.86]}, "agreement": "The functionals agree on the sign at 300 °C, where they differ by up to 1.38 eV, or 28% of its mean size."}, "CH3OH": {"reaction": "5/2 Mo(s) + CH3OH(g) → Mo2C(s) + 1/2 MoO2(s) + 2 H2(g)", "electronic energy, and free energy at 200, 300 and 400 °C with each gas at 1 bar, in eV": {"rev-vdW-DF2": [-1.41, -2.13, -2.19, -2.26], "r²SCAN+rVV10": [-1.32, -2.03, -2.09, -2.16], "optB88-vdW": [-1.53, -2.25, -2.31, -2.38], "RPBE": [-0.63, -1.35, -1.41, -1.48]}, "agreement": "The functionals agree on the sign at 300 °C, where they differ by up to 0.90 eV, or 45% of its mean size."}}, "decomposition_in_the_gas": {"method": "Single points in Gaussian bases in our DFT code, on PBE0-D3(BJ) structures, for the single steps that a search with the learned potential OrbMol-v2 found likeliest. Saddles have transition-state theory's rates, and bonds that break without one a ceiling, from rejoining at every collision. The rates are for 10 Pa of the vapour in 100 Pa of N2, and are forward ones alone, so less is lost where the products rejoin. Surfaces, chains and routes of several steps aren't counted, and can be far faster. Against 5 measured rates of silanes' and aluminium alkyls' eliminations at high pressure, the rates were off by a mean factor of 18.1 in ωB97M-V, 19.8 in PBE0-D3(BJ) and 86.0 in r²SCAN-D4. As free-energy barriers, in ωB97M-V, 8 differences between them of over 0.2 eV (0.68 on average) were 29% off, and 100% had the right sign. So ωB97M-V missed our pass mark (tenfold, with differences under 50% off and 85% right in sign). No transition metal's rate was checked, nor the slowing at low pressure. These rates aren't in the simulation.", "MoBr4": {"fastest_at_400_°C": "MoBr4 → MoBr3 + Br", "log10 of a ceiling on the calculated channels' forward rate per second at 200, 300 and 400 °C": {"ωB97M-V": [-12.1, -7.7, -4.7], "PBE0-D3(BJ)": [-14.4, -9.6, -6.3], "r²SCAN-D4": [-16.7, -11.4, -7.8], "ωB97M(2)": [-14.8, -9.8, -6.5], "CCSD(T)": [-13.7, -9.0, -5.8]}}, "O2": {"fastest_at_400_°C": "O2 → 2 O", "log10 of a ceiling on the calculated channels' forward rate per second at 200, 300 and 400 °C": {"ωB97M-V": [-48.3, -38.7, -32.0], "PBE0-D3(BJ)": [-49.1, -39.4, -32.5], "r²SCAN-D4": [-51.4, -41.2, -34.1], "ωB97M(2)": [-47.9, -38.4, -31.7], "CCSD(T)": [-45.8, -36.6, -30.2]}}, "CH3OH": {"fastest_at_400_°C": "CH3OH → CH3 + OH", "log10 of a ceiling on the calculated channels' forward rate per second at 200, 300 and 400 °C": {"ωB97M-V": [-27.2, -20.1, -15.0], "PBE0-D3(BJ)": [-26.3, -19.3, -14.4], "r²SCAN-D4": [-24.5, -17.9, -13.2], "ωB97M(2)": [-27.5, -20.3, -15.2], "CCSD(T)": [-26.8, -19.7, -14.8]}}}}, "simulated_growth": {"about": "Simulated every 25 °C. Growth is the metal's atoms a nm² in the last cycle, and counts from 0.15. It's unlimited, as in chemical vapour deposition, if it's over 30 or if a dose of the precursor by itself still deposits over a quarter as much after 200 to 1,900 s of it, on the shared steps, which lack any traps or routes that this cycle's add. That deposit may then still be changing, by tenfold or more. What one reactant deposits otherwise is named at about that share, and etching is a net loss of the metal. Such rates assume an endless supply of gas. Self-limited growth needn't be saturated, since the cycle may clear the residues that stop a reactant by itself. A window is where growth is self-limited, the metal's share of the deposit is within 9 at.% of the film's, the precursor doesn't go on depositing with its residues, and no foreign solid is named. One is named only if it's favoured at the end of every dose (in unlimited growth, of the precursor's), among the elements and the incomplete set of compounds, nearly all binary, that were calculated. The face also has to hold over one atom a nm² of each of its foreign elements, even if only in whole ligands, so a solid may be favoured within a window too. Of several, the one that gains most for each of its atoms is named, though another may be more stable. All four functionals put every checked deposition from a halide, a carbonyl or RuO4 too far uphill, by about half of its enthalpy's mean size, so a lack of growth, or etching, may be false even where they agree.", "doubt": "Up to 400 °C the film is etched as MoOBr3 in only some functionals (375 to 400 °C in RPBE), so that may be their error. Near or below the simulated amounts of O*, DFT's layers rebuild the face or react, so their saturation is unsure, and a real face may go on reacting.", "rev-vdW-DF2": {"outcomes": {"50 to 575 °C": "no growth of Mo, with solid MoO2 favoured", "600 to 650 °C": "unlimited growth"}, "°C": [100, 150, 200, 250, 300, 350, 400], "Mo in a cycle": [0, 0, 0, 0, 0, 0, 0], "Mo from the precursor alone": [0, 0, 0, 0, 0, 0.02, 0.054], "at_400_°C_where_the_cycles_give_no_growth": {"left_on_each_nm2": {"O*": 15}}}, "r²SCAN+rVV10": {"outcomes": {"50 to 600 °C": "no growth of Mo, with solid MoO2 favoured", "625 to 650 °C": "unlimited growth"}, "°C": [100, 150, 200, 250, 300, 350, 400], "Mo in a cycle": [0, 0, 0, 0, 0, 0, 0], "Mo from the precursor alone": [0, 0, 0, 0, 0, 0, 0], "at_400_°C_where_the_cycles_give_no_growth": {"left_on_each_nm2": {"O*": 15}}}, "optB88-vdW": {"outcomes": {"50 to 650 °C": "no growth of Mo, with solid MoO2 favoured"}, "°C": [100, 150, 200, 250, 300, 350, 400], "Mo in a cycle": [0, 0, 0, 0, 0, 0, 0], "Mo from the precursor alone": [0, 0, 0, 0, 0, 0.0088, 0.022], "at_400_°C_where_the_cycles_give_no_growth": {"left_on_each_nm2": {"O*": 16}}}, "RPBE": {"outcomes": {"50 to 275 °C": "no growth of Mo, with solid Mo4O11 favoured", "300 to 350 °C": "no growth of Mo", "375 to 650 °C": "etching"}, "°C": [100, 150, 200, 250, 300, 350, 400], "Mo in a cycle": [0, 0, 0, 0, -0.0086, -0.023, -0.53], "Mo from the precursor alone": [0, 0, 0, 0, 0, -0.1, -1.0], "at_350_°C_where_the_cycles_give_no_growth": {"left_on_each_nm2": {"O*": 14}}}, "rev-vdW-DF2, if every adsorbate crowds every other": {"50 to 575 °C": "no growth of Mo, with solid MoO2 favoured", "600 to 650 °C": "unlimited growth"}, "rev-vdW-DF2, if a metal atom can join or leave the film with one halogen, as at a kink": {"50 to 575 °C": "no growth of Mo, with solid MoO2 favoured", "600 to 650 °C": "unlimited growth"}}, "one_simulated_cycle": {"about": "Cycle 21 of rev-vdW-DF2's simulation at 400 °C, on each nm². Only the largest amounts are given.", "doses": [{"dose": "MoBr4", "gases_given_off_less_taken_up": {"MoBr4(g)": -0.091, "MoOBr4(g)": 0.091}, "left_after_its_purge": {"O*": 15}}, {"dose": "O2", "gases_given_off_less_taken_up": {"O2(g)": -0.089}, "left_after_its_purge": {"O*": 15}}, {"dose": "CH3OH", "gases_given_off_less_taken_up": {"O2(g)": 0.04}, "left_after_its_purge": {"O*": 15}}]}, "simulated_window_up_to_400_°C": {"rev-vdW-DF2": "none", "r²SCAN+rVV10": "none", "optB88-vdW": "none", "RPBE": "none", "agreement": "No functional has one.", "rev-vdW-DF2, if every adsorbate crowds every other": "none", "rev-vdW-DF2, if a metal atom can join or leave the film with one halogen, as at a kink": "none"}}